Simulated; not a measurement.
{"formula": "AcO(OH)", "space_group": "P2_1", "property": "relaxed structure and formation energy", "method": {"name": "r²SCAN", "program": "dft", "known_error": "On oxides and halides in our tests, it missed measured formation enthalpies by 0.07 eV per atom and volumes by 1% on average."}, "notes": ["A learned potential took the relaxation's first steps, and DFT finished it. No distortion of lower symmetry was looked for, except any that an order of spins or orbitals brings, so the crystal may be unstable against one.", "The values with spin–orbit coupling rest on a further run, with no atom moved. All the others leave it out.", "The hull is built from a list of measured and predicted phases of these elements, in the same method. Most of those were relaxed by a learned potential and then loosely by DFT, which in a few left the potential's cell as it was.", "The formation energy leaves out zero-point energy, which matters with so much hydrogen.", "A label such as O1 counts that element's sites, in the structure's order.", "The formation energy is relative to fcc Ac, O₂ molecules and H₂ molecules.", "Actinium has no stable isotope, so this crystal is radioactive.", "The gap in r²SCAN is typically 20 to 30% too narrow, by our tests."], "structure": {"cell": {"a": 4.465, "b": 4.096, "c": 6.643, "beta": 104.66}, "sites": [["Ac", "2a", 0.178, 0, 0.3028], ["O", "2a", 0.2538, 0.4987, 0.5252], ["O", "2a", 0.2783, 0.4809, 0.0477], ["H", "2a", 0.4543, 0.6075, 0.0309]], "relaxed_in": "r²SCAN", "before_relaxation": {"source": "a guess, made by putting other elements into another crystal's structure, and relaxing or resizing it with learned potentials", "space_group": "P2_1", "cell": {"a": 4.398, "b": 4.066, "c": 6.642, "beta": 106.76}, "sites": [["Ac", "2a", 0.1652, 0, 0.3021], ["O", "2a", 0.2547, 0.4975, 0.5225], ["O", "2a", 0.2856, 0.4751, 0.0608], ["H", "2a", 0.4787, 0.5828, 0.053]]}}, "values": {"formation_energy_eV_per_atom": -2.745, "energy_above_hull_meV_per_atom": 0, "cohesive_energy_eV_per_atom": 5.63, "band_gap_eV": 4.04, "gap_is_direct": false, "least_direct_gap_eV": 4.26, "density_g_per_cm3": 7.35, "volume_Å3_per_atom": 14.69, "magnetic_order": "none", "formation_energy_with_spin_orbit_eV_per_atom": -2.741, "band_gap_with_spin_orbit_eV": 3.98, "least_direct_gap_with_spin_orbit_eV": 4.24, "dimensions_of_bonding": 3, "is_polar": true, "nearest_neighbours_Å": {"O–H": 0.97, "Ac–O": 2.48}, "neighbours": {"Ac": "7 O at 2.48 to 2.82 Å", "O1": "4 Ac at 2.48 to 2.51 Å", "O2": "1 H at 0.97 Å and 3 Ac (1 at 2.68, 1 at 2.71 and 1 at 2.82 Å)", "H": "1 O at 0.97 Å, facing 1 O at 2.09 Å (O–H···O 162°)"}, "shortest_distances_of_other_pairs_Å": {"Ac–Ac": 3.94}, "lowest_mixture_of_other_formulas": [{"formula": "Ac(OH)3", "space_group": "P6_3/m", "share_of_atoms": 0.583, "formation_energy_eV_per_atom": -2.093, "structure_is_by_analogy": true}, {"formula": "Ac2O3", "space_group": "P-3m1", "share_of_atoms": 0.417, "formation_energy_eV_per_atom": -3.6, "structure_is_from": "the Materials Project"}], "energy_above_that_mixture_meV_per_atom": -24}, "notes_on_the_results": {"notes": ["Through its 7 O, Ac shares edges with 8 Ac, and corners with 2 Ac.", "Another structure of this formula, one built by analogy with a form of LaO₂H, in space group P2_1/m, lies 3 meV per atom above the crystal, which counts as a tie, and its volume is about 2% larger.", "No moments survive from a start with parallel spins.", "The band gap is indirect, from a point near k = (0.24, 0.34, 0.3) to Γ. The least direct gap lies at Γ. Here k is in the reciprocal axes of the conventional cell."]}, "run_times": {"relaxation_and_ground_state": ["The learned potential PET-MAD, first guess at the structure, which DFT may not use (8 atoms): 16 s on 4 vCPUs (AMD EPYC).", "r²SCAN single point, 3 runs (8 atoms): from 11 s (48 k-points) to 60 s (90 k-points, spin-polarised) on 4 vCPUs (Intel Xeon), summing to 1.9 min.", "r²SCAN relaxation (8 atoms, 90 k-points, 14 steps): 4.0 min on 4 vCPUs (Intel Xeon).", "r²SCAN single point with band energies, 3 runs (8 atoms, 80 k-points): from 23 s (bands at 15 k-points) to 38 s (bands at 169 k-points) on 4 vCPUs (Intel Xeon), summing to 86 s.", "r²SCAN+SOC single point with band energies (8 atoms, 48 k-points, bands at 14 k-points): 86 s on 4 vCPUs (Intel Xeon).", "Together these used 36 vCPU-minutes."]}}